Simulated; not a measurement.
{"material": "amorphous SiO₂/largely crystalline HfO₂ with an oxide layer of 75% Pr and 25% Ba", "family": "dipole layers between amorphous silica and largely crystalline hafnia", "design": {"dopant": "Ba", "codopant": "Pr", "share": 75}, "added_cations_1e14_per_cm2": {"Ba": 1.81, "Pr": 5.44}, "method": "Learned potentials made this structure. NEP89 quenched the two films, and PET-MAD relaxed them, and then, with every mass set to 25 u, melted the middle of the stack at 5000 K, held it at 3200 K for 4.5 ps, cooled it to 1400 K in 9 ps and then to 100 K, and relaxed it. r²SCAN in our DFT code at 500 eV (PAW, Γ point, dipole correction) then relaxed it for up to 12 steps, towards 0.12 eV/Å. Atoms tagged 0 stayed where the potentials put them, and those tagged 2 moved as one body. The undoped stacks' and crystalline oxides' values were calculated beforehand in our DFT code, with the same PAW files. A threshold shift is the vacuum step of a blank, which is the same stack with a layer of HfO₂, less this stack's. The learned potential is poor for open 4f shells, so it melted La in place of Pr, and only the DFT relaxation tells the two apart. There Pr is trivalent, with its 4f electrons held in the core, so their levels are left out of the gap.", "check_against_measurements": "This method missed its check: for six elements, differences between mean shifts were 0.32 V off, where 0.25 was allowed and predicting no change gives 0.44. That supports a large change's direction, and not its size. The other quantities are unchecked. No measured shift was compared for Ba. No measured shift was compared for Pr.", "limits": "There is no silicon channel, gate metal or fixed charge, and the layer was put at the interface by hand. The potentials have no explicit long-range electrostatics. PET-MAD's energies favour large dipoles more than r²SCAN's do, so it probably exaggerates differences between layers. The slab's free faces can set its gap. The melt's height is fixed by an assumed volume for each oxide, which the added thickness mostly repeats.", "note": "This is one small glass. Its step scatters from glass to glass by 0.6 to 1.2 V, depending on the layer, so only the mean of many is a prediction. A state's shares are as our DFT code divides it among the atoms, and another division would give other shares.", "caution": "Some of these results are doubtful; see the notes after them.", "zero_of_the_shifts": "The blank only adds HfO₂ to HfO₂, which should shift nothing, yet its vacuum step lies 0.26 ± 0.05 V from that of the stack with no layer, for an unknown cause. So the zero of these shifts is unsure by about that much, and those from the blank were mostly more negative than the measured ones.", "threshold_shift_of_all_cells_V": {"mean": -0.905, "standard_error": 0.081, "cells": 128, "mean_from_the_stack_with_no_layer": -0.641}, "r2SCAN": {"vacuum_step_hafnia_less_silica_eV": 0.104, "slab_gap_eV": 3.92, "highest_filled_state_shares": {"Si": 0.0, "O": 0.96, "Hf": 0.04, "Pr": 0.0, "Ba": 0.0}, "lowest_empty_state_shares": {"Si": 0.23, "O": 0.7, "Hf": 0.01, "Pr": 0.04, "Ba": 0.02}, "threshold_shift_V": -1.709, "largest_force_left_eV_per_angstrom": 0.062, "dopants": {"Ba": {"effective_coordination_number": 6.26, "oxygen_bond_angstrom": 2.728, "share_of_its_oxygens_on_Si": 0.5, "share_of_its_oxygens_on_Hf": 0.57}, "Pr": {"effective_coordination_number": 5.75, "oxygen_bond_angstrom": 2.428, "share_of_its_oxygens_on_Si": 0.28, "share_of_its_oxygens_on_Hf": 0.76}}, "Si_O_Si_bridges": 44, "oxygens_on_one_Si": 8, "O_O_bonds": 0}, "structure_from_the_learned_potentials": {"cell_angstrom": [10.5, 10.5, 29.0], "elements": "Si Si O O Si O O Si O Si Si Si O O O O Si Si O O O O Si O O O O O Si O Si O O O O O Si O Si O Si O O O O O O O O O Si O Si Si Si Si O Si O O O O O Si Si O O O O O O Si O Hf O Hf O O O O O O O O O Hf O Hf Hf O O O O O O Hf Hf O Hf Hf O O O O O O Hf Hf O Hf Hf Hf O O Hf O Hf O O Hf O Hf O O Hf Hf O Hf O O O O O O Hf O O O O Hf O Hf O O Pr O Ba O O O Pr O O O O Pr Ba Pr O O Pr Pr O", "tags": "0110000100011010001011010101101001010110101110000001011100011110110101012221211111212112122112121111211222211121222122222222121122211122112211111111111111111111111", "positions_angstrom": [[4.136, 7.156, 6.205], [7.094, 8.865, 11.951], [7.83, 2.291, 10.978], [8.192, 3.64, 8.523], [0.783, 10.255, 5.857], [3.46, 0.611, 8.889], [5.888, 6.121, 8.424], [3.947, 6.411, 11.575], [10.328, 5.417, 7.802], [1.398, 2.364, 6.35], [1.23, 7.497, 5.776], [5.256, 5.731, 14.402], [7.573, 7.396, 11.271], [1.045, 3.868, 5.926], [3.355, 2.596, 10.388], [9.166, 0.664, 8.722], [3.33, 0.616, 7.282], [4.938, 7.411, 8.82], [4.914, 6.328, 12.867], [4.761, 0.127, 6.742], [9.432, 3.414, 12.741], [8.734, 5.884, 13.561], [5.347, 4.935, 7.401], [3.279, 0.275, 11.632], [4.253, 4.158, 8.311], [7.727, 8.978, 13.412], [7.31, 9.97, 6.958], [1.259, 6.535, 9.799], [8.922, 8.123, 10.611], [4.71, 5.647, 6.086], [7.563, 3.638, 10.067], [0.608, 2.029, 7.731], [0.932, 1.259, 5.221], [1.242, 0.718, 10.008], [3.703, 7.352, 7.764], [3.773, 4.954, 10.905], [5.804, 9.42, 7.026], [5.939, 3.662, 10.114], [9.138, 4.996, 12.329], [8.168, 1.87, 6.576], [0.045, 1.473, 9.15], [9.794, 10.191, 6.453], [8.199, 9.582, 10.853], [5.579, 9.488, 12.057], [2.42, 6.883, 12.075], [0.265, 6.257, 5.333], [1.03, 7.616, 7.405], [5.348, 8.243, 5.958], [2.071, 10.156, 6.875], [5.714, 8.797, 8.53], [7.937, 3.423, 6.95], [10.218, 2.604, 10.279], [8.584, 0.428, 7.2], [2.835, 1.05, 10.281], [4.337, 3.809, 9.905], [0.952, 6.726, 11.374], [6.418, 3.913, 6.773], [10.377, 4.962, 6.239], [2.784, 7.264, 5.348], [4.475, 7.377, 10.378], [10.353, 7.975, 11.532], [8.271, 4.844, 10.93], [9.681, 0.899, 12.404], [0.256, 6.779, 8.57], [4.271, 10.198, 12.883], [0.22, 5.415, 11.948], [2.973, 2.084, 6.652], [9.431, 7.572, 9.168], [0.846, 8.879, 5.006], [0.731, 8.102, 14.878], [8.918, 4.305, 5.995], [9.341, 2.207, 11.608], [3.568, 0.365, 23.93], [10.187, 7.363, 22.467], [6.054, 2.113, 22.167], [0.812, 4.329, 17.519], [6.051, 5.612, 22.174], [7.363, 6.787, 19.302], [5.312, 3.367, 17.432], [7.204, 1.327, 19.4], [6.179, 8.999, 18.846], [3.254, 9.246, 13.734], [0.802, 9.111, 22.174], [9.689, 7.438, 20.352], [0.8, 5.614, 22.18], [3.77, 5.698, 19.826], [8.003, 3.918, 18.877], [2.274, 2.114, 23.559], [5.15, 2.063, 19.251], [8.816, 3.862, 23.935], [8.777, 2.118, 21.971], [4.873, 7.365, 20.396], [10.198, 0.68, 20.316], [3.53, 2.12, 21.975], [9.613, 10.347, 15.173], [10.187, 3.863, 22.464], [8.89, 5.509, 19.775], [1.77, 5.674, 16.399], [3.761, 4.451, 16.915], [8.958, 2.254, 19.802], [6.052, 9.112, 22.171], [5.438, 0.823, 17.462], [2.561, 4.514, 18.657], [3.528, 9.111, 21.978], [3.565, 3.862, 23.933], [8.774, 5.612, 21.978], [2.273, 5.612, 23.563], [7.825, 8.555, 20.083], [4.666, 6.089, 17.925], [6.221, 7.405, 17.356], [2.273, 9.111, 23.562], [10.362, 1.35, 16.259], [8.816, 0.366, 23.925], [8.814, 7.363, 23.937], [7.522, 9.111, 23.559], [7.068, 9.018, 16.343], [10.19, 0.363, 22.458], [6.375, 3.862, 23.984], [3.525, 5.612, 21.977], [7.524, 2.114, 23.555], [3.565, 7.362, 23.932], [4.94, 0.364, 22.46], [6.377, 0.365, 23.985], [1.125, 3.861, 23.991], [1.453, 1.073, 19.222], [7.522, 5.612, 23.562], [4.859, 3.868, 20.264], [7.232, 0.029, 17.661], [1.127, 0.364, 23.985], [1.124, 7.365, 23.994], [6.374, 7.363, 23.987], [4.786, 0.295, 20.31], [5.388, 7.05, 15.377], [2.064, 9.79, 19.732], [4.936, 3.862, 22.459], [8.776, 9.109, 21.976], [3.229, 1.735, 18.68], [2.477, 7.224, 19.532], [0.802, 2.115, 22.171], [4.937, 7.361, 22.461], [7.724, 6.333, 16.684], [3.956, 9.021, 19.569], [10.023, 3.898, 20.432], [0.03, 2.386, 18.326], [0.744, 9.979, 13.481], [3.644, 8.917, 17.485], [7.409, 0.932, 14.076], [3.8, 5.122, 14.907], [1.123, 0.21, 17.427], [8.789, 9.416, 18.655], [3.45, 0.826, 16.306], [10.202, 5.793, 18.292], [8.251, 1.525, 16.676], [1.331, 1.28, 14.804], [10.148, 3.492, 15.986], [7.6, 3.998, 16.532], [1.483, 3.83, 14.083], [2.877, 7.581, 15.531], [2.421, 3.047, 16.438], [6.342, 4.589, 14.622], [8.826, 7.752, 15.057], [0.673, 8.203, 18.684], [4.787, 0.814, 13.916]]}, "structure_after_r2SCAN": {"cell_angstrom": [10.5, 10.5, 29.0], "elements": "Si Si O O Si O O Si O Si Si Si O O O O Si Si O O O O Si O O O O O Si O Si O O O O O Si O Si O Si O O O O O O O O O Si O Si Si Si Si O Si O O O O O Si Si O O O O O O Si O Hf O Hf O O O O O O O O O Hf O Hf Hf O O O O O O Hf Hf O Hf Hf O O O O O O Hf Hf O Hf Hf Hf O O Hf O Hf O O Hf O Hf O O Hf Hf O Hf O O O O O O Hf O O O O Hf O Hf O O Pr O Ba O O O Pr O O O O Pr Ba Pr O O Pr Pr O", "tags": "0110000100011010001011010101101001010110101110000001011100011110110101012221211111212112122112121111211222211121222122222222121122211122112211111111111111111111111", "positions_angstrom": [[4.136, 7.156, 6.205], [7.065, 8.832, 11.837], [7.854, 2.26, 10.92], [8.192, 3.64, 8.523], [0.783, 10.255, 5.857], [3.46, 0.611, 8.889], [5.888, 6.121, 8.424], [3.899, 6.426, 11.494], [10.328, 5.417, 7.802], [1.398, 2.364, 6.35], [1.23, 7.497, 5.776], [5.419, 5.734, 14.12], [7.518, 7.361, 11.154], [1.045, 3.868, 5.926], [3.333, 2.587, 10.389], [9.166, 0.664, 8.722], [3.33, 0.616, 7.282], [4.938, 7.411, 8.82], [4.987, 6.398, 12.651], [4.761, 0.127, 6.742], [9.419, 3.371, 12.697], [8.877, 5.933, 13.488], [5.347, 4.935, 7.401], [3.223, 0.221, 11.574], [4.253, 4.158, 8.311], [7.735, 8.959, 13.264], [7.31, 9.97, 6.958], [1.288, 6.559, 9.769], [8.893, 8.088, 10.56], [4.71, 5.647, 6.086], [7.548, 3.626, 10.063], [0.608, 2.029, 7.731], [0.932, 1.259, 5.221], [1.224, 0.704, 9.97], [3.703, 7.352, 7.764], [3.716, 4.959, 10.849], [5.804, 9.42, 7.026], [5.92, 3.636, 10.12], [9.154, 4.957, 12.297], [8.168, 1.87, 6.576], [0.037, 1.479, 9.14], [9.794, 10.191, 6.453], [8.173, 9.546, 10.742], [5.565, 9.484, 11.915], [2.383, 6.857, 12.062], [0.265, 6.257, 5.333], [1.03, 7.616, 7.405], [5.348, 8.243, 5.958], [2.071, 10.156, 6.875], [5.714, 8.797, 8.53], [7.937, 3.423, 6.95], [10.245, 2.657, 10.22], [8.584, 0.428, 7.2], [2.803, 1.045, 10.258], [4.321, 3.797, 9.901], [0.926, 6.685, 11.335], [6.418, 3.913, 6.773], [10.377, 4.962, 6.239], [2.784, 7.264, 5.348], [4.371, 7.424, 10.319], [10.319, 7.923, 11.505], [8.243, 4.828, 10.922], [9.757, 0.841, 12.213], [0.256, 6.779, 8.57], [4.285, 10.176, 12.765], [0.222, 5.327, 11.8], [2.973, 2.084, 6.652], [9.428, 7.56, 9.124], [0.846, 8.879, 5.006], [0.845, 8.21, 14.98], [8.918, 4.305, 5.995], [9.378, 2.195, 11.538], [3.69, 0.512, 23.446], [10.31, 7.51, 21.982], [6.176, 2.261, 21.682], [0.861, 4.457, 17.115], [6.173, 5.76, 21.689], [7.454, 6.911, 18.924], [5.54, 3.482, 17.028], [7.335, 1.443, 18.965], [6.28, 9.126, 18.472], [3.315, 9.222, 13.649], [0.924, 9.258, 21.69], [9.821, 7.592, 19.873], [0.922, 5.761, 21.696], [3.771, 5.86, 19.375], [8.173, 4.059, 18.402], [2.397, 2.261, 23.074], [5.298, 2.213, 18.819], [8.938, 4.009, 23.451], [8.899, 2.266, 21.487], [4.955, 7.475, 19.912], [10.31, 0.807, 19.85], [3.652, 2.268, 21.49], [9.675, 10.362, 14.917], [10.309, 4.01, 21.979], [9.047, 5.673, 19.282], [1.878, 5.576, 15.884], [3.857, 4.379, 16.591], [9.079, 2.399, 19.339], [6.174, 9.259, 21.687], [5.544, 0.927, 17.011], [2.578, 4.594, 18.27], [3.65, 9.258, 21.494], [3.688, 4.01, 23.449], [8.896, 5.759, 21.494], [2.396, 5.759, 23.079], [7.955, 8.694, 19.656], [4.624, 6.205, 17.443], [6.325, 7.437, 17.054], [2.395, 9.259, 23.077], [10.461, 1.442, 15.894], [8.938, 0.513, 23.441], [8.937, 7.51, 23.452], [7.645, 9.259, 23.075], [7.146, 9.048, 16.022], [10.313, 0.511, 21.974], [6.497, 4.009, 23.5], [3.647, 5.759, 21.492], [7.646, 2.261, 23.071], [3.687, 7.509, 23.447], [5.062, 0.511, 21.976], [6.499, 0.512, 23.5], [1.247, 4.009, 23.506], [1.61, 1.289, 18.858], [7.644, 5.759, 23.077], [4.958, 4.027, 19.782], [7.303, 0.13, 17.262], [1.25, 0.511, 23.5], [1.247, 7.512, 23.51], [6.496, 7.511, 23.503], [4.914, 0.439, 19.859], [5.564, 7.052, 15.07], [2.194, 10.008, 19.343], [5.059, 4.01, 21.975], [8.899, 9.256, 21.492], [3.388, 1.906, 18.249], [2.535, 7.396, 19.073], [0.925, 2.262, 21.687], [5.059, 7.508, 21.976], [7.826, 6.373, 16.39], [4.05, 9.172, 19.181], [10.177, 4.059, 19.938], [0.154, 2.502, 17.896], [0.831, 9.907, 13.334], [3.678, 9.068, 17.098], [7.427, 0.928, 13.82], [4.001, 5.084, 14.638], [1.224, 0.337, 17.092], [8.908, 9.529, 18.198], [3.487, 0.767, 15.953], [10.332, 6.016, 17.78], [8.346, 1.626, 16.28], [1.408, 1.29, 14.43], [10.242, 3.552, 15.583], [7.782, 4.056, 16.055], [1.719, 3.808, 13.738], [3.06, 7.514, 15.386], [2.534, 3.009, 16.044], [6.513, 4.587, 14.144], [8.94, 7.837, 14.916], [0.755, 8.525, 18.198], [4.797, 0.843, 13.73]]}, "notes_on_the_results": {"known_limit": "Where our DFT code holds a lanthanide's 4f shell in the core, it uses pslibrary's PAW files with an added f projector. That projector was set by agreement with VASP, so a repeat in VASP isn't wholly independent. "}, "run_times": ["melt and quench of 2 cells with the learned potential PET-MAD, 64 runs (163 atoms): 4,009 to 5,451 s each on 4 vCPUs (AMD EPYC).", "r²SCAN relaxation in our DFT code, 128 runs (163 atoms): 138 to 1,197 s each on 16 vCPUs (AMD EPYC, Intel Xeon).", "HSE06 single point in our DFT code, 4 runs (163 atoms): 580 to 788 s each on 16 vCPUs (AMD EPYC)."]}